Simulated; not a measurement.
{"formula": "As2Te3", "space_group": "C2/m", "property": "a dopant's or impurity's charge states, levels and formation energy", "of": {"defect": "Sn on Te's site", "site": ["Te", "4i", 0.1283, 0, 0.9679]}, "series": ["Guests on Te's site in As2Te3 (C2/m)", "Sn on Te's site in different crystals"], "results": {"r²SCAN+rVV10": {"method": {"name": "r²SCAN+rVV10 supercell at one k-point, searched from several starting structures in PBEsol, corrected for its size, and set against HSE06's band edges, with the energies of the states that are stable or nearly so from a larger supercell of 100 atoms at four k-points", "program": "VASP 6.6.1 for the supercells and the alignment of the band edges, and our DFT code for the host's permittivities, gap in HSE06 and competing phases, with our own scripts for the search, the relaxations and the size correction", "known_error": "As it's run here, against 16 measured levels of s and p elements on a site (12 in Si or Ge), this method was 0.09 eV off on average, or 7% of the gap (34% at worst), where guessing mid-gap is 31% off. That passed our mark. It gave no value for 2 more. For impurities of all sorts it missed our pass mark in Ge, since it lacked over a fifth of the levels and it often mistook the change from one guest to another: 29 levels were 24% of the gap off on average, and mostly too high. The tests of the method as it's run here weren't blind: the calculation, and our rules for which values count, were refined after results on those cases had been seen, though nothing was fitted to them. Formation energies were checked only for 8 interstitial 3d metals in Si, and were 0.43 eV (16%) from measured ones on average, and mostly too low.", "formation_energies": "They are VASP's, all shifted by under 0.01 eV, which is our DFT code's difference from it on single points at a charge of 0, each with its own elements. That is because VASP's PAW files here are lighter."}, "values": {"host_band_gap_in_HSE06_eV": 0.76, "stable_charges": [0, -2], "further_charges_may_be_stable": true, "transition_levels": [{"charges": "0/-2", "above_valence_band_eV": 0.47}], "formation_energy_with_fermi_level_at_valence_band_top_eV": {"0": 1.53, "-1": 2.0, "-2": 2.47}, "formation_energy_with_fermi_level_in_mid_gap_eV": 1.53, "growth_for_these_energies": {"favours_the_defect": "most", "chemical_potentials_from_elements_at_0_K_eV": {"Sn": -0.57, "Te": -0.01}, "in_equilibrium_with": ["elemental As", "solid Sn₃Te₄ from Alexandria"]}, "capture_of_a_carrier": {"check_of_the_relaxation_energy": {"method": "r²SCAN+rVV10 in VASP, on its own structures, corrected for each cell's size", "in_the_first_supercell_at_one_k_point_eV": 0.23, "in_100_atoms_with_four_k_points_eV": 0.1, "note": "If the defect's level is nearly degenerate, those four can hide a real Jahn–Teller distortion, and that cell's value may itself be too low.", "doubt": "With the atoms held in the first supercell, that method's carrier may be mixed with its band, so that value isn't settled."}, "doubt": "In r²SCAN+rVV10 a larger supercell with four k-points makes the relaxation energy 57% lower. If the defect's level is nearly degenerate, those four can hide a real Jahn–Teller distortion, and that cell's value may itself be too low. Neither cell's value is known to be right. This capture's own is the first cell's, so it and the distance, Huang–Rhys factor, barrier and emission that go with it can't be trusted. The zero-phonon line doesn't depend on it.", "charge_before": -2, "captures": "hole", "zero_phonon_line_eV": 0.47, "relaxation_energy_eV": null, "mean_phonon_energy_meV": null, "huang_rhys_factor": null, "classical_barrier_to_nonradiative_capture_eV": null, "emission_peak_if_radiative_eV": null, "emission_width_at_300_K_eV": null}}, "bader_charges": {"method": "Bader's partition of r²SCAN+rVV10's density in our DFT code, on VASP's structures and spins, in units of e. They are usually much smaller than formal charges.", "by_the_cell's_charge": {"0": {"guest": 0.59, "atom_that_it_replaces": -0.14, "nearest_neighbours": [{"element": "As", "count": 3, "mean_charge": 0.01, "in_the_perfect_crystal": 0.23}, {"element": "Te", "count": 1, "mean_charge": -0.18, "in_the_perfect_crystal": -0.05}]}, "−2": {"guest": 0.47, "atom_that_it_replaces": -0.14, "nearest_neighbours": [{"element": "As", "count": 3, "mean_charge": -0.04, "in_the_perfect_crystal": 0.23}]}}}, "second_code": {"method": "Our DFT code repeated the stable states in r²SCAN+rVV10 as single points on VASP's structures and spins, with its own PAW files and its own energies of the elements. It then searched each for a lower electronic state, with the spin free and the atoms held. The structures, the band edges, any change in a larger supercell and any hydrogen-like estimate are taken from the first calculation, so those aren't checked.", "levels_above_valence_band": {"(0/−2)": {"VASP_eV": 0.47, "dft_eV": 0.48, "difference_as_percent_of_the_gap": 1.3}}, "formation_energy_from_the_elements_in_mid_gap": {"VASP_eV": 0.98, "dft_eV": 0.98, "difference_as_percent": -0.2}, "search_by_charge": {"0": "It found no state more than 0.05 eV lower.", "−2": "It found no state more than 0.05 eV lower."}}}, "HSE06": {"method": {"name": "HSE06 supercell at one k-point, with the atoms relaxed from where r²SCAN+rVV10 left them after a search in PBEsol, and also from where the other hybrid did, and corrected for its size, with r²SCAN+rVV10's changes of energy in a larger supercell of 100 atoms at four k-points", "program": "Our DFT code, after the semilocal runs in VASP 6.6.1, with our own scripts for the search, the relaxations and the size correction", "known_error": "As it's run here, against 18 measured levels of s and p elements on a site (13 in Si or Ge), this method was 0.08 eV off on average, or 9% of the gap (36% at worst), and mostly too high, where guessing mid-gap is 32% off. That passed our mark. For impurities of all sorts it missed our pass mark in Ge, since it lacked over a fifth of the levels and it often mistook the change from one guest to another: 30 levels were 24% of the gap off on average, and mostly too high. The tests of the method as it's run here weren't blind: the calculation, and our rules for which values count, were refined after results on those cases had been seen, though nothing was fitted to them."}, "values": {"host_band_gap_eV": 0.73, "stable_charges": [0, -2], "further_charges_may_be_stable": true, "transition_levels": [{"charges": "0/-2", "above_valence_band_eV": 0.51, "below_conduction_band_eV": 0.22}]}}, "DD-RSH-CAM": {"method": {"name": "DD-RSH-CAM supercell at one k-point, with the atoms relaxed from where r²SCAN+rVV10 left them after a search in PBEsol, and corrected for its size, with r²SCAN+rVV10's changes of energy in a larger supercell of 100 atoms at four k-points", "program": "Our DFT code, after the semilocal runs in VASP 6.6.1, with our own scripts for the search, the relaxations and the size correction", "known_error": "As it's run here, against 16 measured levels of s and p elements on a site (13 in Si or Ge), this method was 0.10 eV off on average, or 10% of the gap (42% at worst), and mostly too high, where guessing mid-gap is 31% off. That passed our mark. It gave no value for 2 more. For impurities of all sorts it missed our pass mark in Ge, since it lacked over a fifth of the levels and it often mistook the change from one guest to another: 30 levels were 23% of the gap off on average, and mostly too high. The tests of the method as it's run here weren't blind: the calculation, and our rules for which values count, were refined after results on those cases had been seen, though nothing was fitted to them."}, "values": {"stable_charges": null, "transition_levels": null}}}, "formation_energy_from_the_elements_in_mid_gap": {"about": "The guest comes from its element at 0 K, and any atom that it replaces returns to its own, so no compound limits their chemical potentials. The Fermi level is in the middle of HSE06's gap, and each method has its own lowest charge there. The elements have r²SCAN's structures and magnetic orders in each method, but for weak moments and moves worth under 0.05 eV, and any change that r²SCAN found in a larger supercell is added in each. Unless it's noted otherwise, the r²SCAN and rev-vdW-DF2 values are VASP's, shifted by our DFT code's difference from it on single points in r²SCAN. The HSE06 value comes from the same code and supercells as its levels, with no dispersion forces. The rev-vdW-DF2 value comes from single points in VASP on r²SCAN's structures and spins, at each charge within 0.5 eV of the lowest in r²SCAN. HSE06's and rev-vdW-DF2's formation energies haven't been checked against measurements.", "r²SCAN+rVV10": {"program": "VASP, shifted towards our DFT code", "charge": 0, "energy_eV": 0.98}, "HSE06": {"program": "our DFT code", "charge": 0, "energy_eV": 0.9, "by_charge_with_fermi_level_at_valence_band_top_eV": {"0": 0.9, "−2": 1.91}}, "rev-vdW-DF2": {"program": "VASP, shifted towards our DFT code", "charge": 0, "energy_eV": 0.89}, "agreement": {"on_the_sign": "they agree", "spread_eV": 0.09, "spread_as_percent_of_the_mean_size": 10}}, "explaining_quantities": {"about": "These are for the first supercell, and the charges that came out stable, except those whose energy is only an estimate. Each functional relaxes from the last one's structure, and stops once it's predicted to gain under 8 meV more (16 in r²SCAN, after its first step), so distances may be a few hundredths of an Å off its own minimum, or still the last one's. One k-point can split bonds that should be equal, by as much as 6% for a soft centre in a narrow gap, and so a splitting of that size doesn't show a real distortion. A guest's move off its site may be false too. Orbitals are Kohn–Sham ones at the supercell's one k-point, which misses the band edges, and count from that functional's own valence-band top with no correction for the cell's charge, so they aren't transition levels. The nearest atoms needn't all be bonded.", "host_band_edges_on_r²SCAN+rVV10's_structure_with_the_mean_potentials_aligned": {"r²SCAN+rVV10": {"valence_band_top_eV": 0.0, "conduction_band_bottom_eV": 0.52}, "HSE06": {"valence_band_top_eV": -0.15, "conduction_band_bottom_eV": 0.61}}, "host_static_permittivity_in_r²SCAN_principal_values": [21.2, 119.8, 139.8], "r²SCAN+rVV10": {"moments_and_shares": "within VASP's atomic spheres", "nearest_atoms_of_the_replaced_atom_Å": {"As": [2.73, 2.83, 2.83]}, "by_charge": {"0": {"nearest_atoms_Å": {"As": [2.8], "Te": [2.95]}, "largest_move_of_a_host_atom_Å": 0.77, "the_cell's_moment_μB": 0, "highest_filled_orbital": {"eV": -0.07, "percent_on_the_guest": 5}, "lowest_empty_orbital": {"eV": 0.65, "percent_on_the_guest": 8}}, "-2": {"nearest_atoms_Å": {"As": [2.78, 2.78], "Te": [3.41, 3.43, 3.44]}, "guest_off_its_site_Å": 0.35, "largest_move_of_a_host_atom_Å": 0.33, "the_cell's_moment_μB": 0, "highest_filled_orbital": {"eV": -0.02}, "lowest_empty_orbital": {"eV": 0.76, "percent_on_the_guest": 5}}}}, "HSE06": {"moments_and_shares": "Hirshfeld's and Voronoi's, in our DFT code", "nearest_atoms_of_the_replaced_atom_Å": {"As": [2.7, 2.82, 2.82]}, "by_charge": {"0": {"nearest_atoms_Å": {"As": [2.76], "Te": [2.9]}, "guest_off_its_site_Å": 0.14, "largest_move_of_a_host_atom_Å": 0.87, "the_cell's_moment_μB": 0, "highest_filled_orbital": {"eV": -0.11, "percent_on_the_guest": 4}, "lowest_empty_orbital": {"eV": 1.0, "percent_on_the_guest": 4}}, "-2": {"nearest_atoms_Å": {"As": [2.79, 2.79], "Te": [3.36, 3.44, 3.45]}, "guest_off_its_site_Å": 0.43, "largest_move_of_a_host_atom_Å": 0.62, "the_cell's_moment_μB": 0, "highest_filled_orbital": {"eV": 0.09}, "lowest_empty_orbital": {"eV": 1.07, "percent_on_the_guest": 3}}}}}, "structure": {"host": {"relaxed_in": "r²SCAN+rVV10", "relaxed_by": "our DFT code", "cell": {"a": 14.613, "b": 4.022, "c": 9.989, "beta": 94.73}, "sites": [["As", "4i", 0.1175, 0, 0.4386], ["As", "4i", 0.2951, 0, 0.8586], ["Te", "4i", 0.1283, 0, 0.9679], ["Te", "4i", 0.2785, 0, 0.3361], ["Te", "4i", 0.4653, 0, 0.7121]], "starting_structure": "a measured one from the Crystallography Open Database"}, "defect_in_r²SCAN+rVV10": {"supercell_vectors_Å": [[-0.856, 0.0, 9.952], [7.307, -10.054, 0.024], [7.307, 10.054, 0.024]], "the_16_nearest_atoms_from_the_guest_by_charge_Å": {"0": [["As", 2.45, 0.06, -1.16], ["As", 0.79, -1.93, 1.74], ["As", 0.6, 2.24, 1.56], ["Te", -1.76, -1.47, -1.86], ["Te", -2.05, 2.41, -2.24], ["Te", 3.22, 2.14, 0.67], ["Te", 1.7, -1.92, -2.99], ["Te", -0.06, -3.95, 0.08], ["Te", 3.38, -1.9, 0.73], ["Te", 1.61, 2.06, -2.99], ["Te", -3.91, 0.19, 0.84], ["Te", -1.78, -1.88, 3.14], ["Te", 1.79, 0.1, 3.76], ["Te", -0.15, 4.22, -0.02], ["Te", -1.79, 2.2, 3.32], ["As", -2.75, 0.25, -3.61]], "-2": [["As", 1.02, 1.94, 1.71], ["As", 1.02, -1.94, 1.7], ["As", 2.58, 0.0, -1.04], ["Te", -3.29, 0.0, 0.88], ["Te", -1.6, 2.1, -2.19], ["Te", -1.6, -2.1, -2.2], ["Te", 1.97, 2.02, -2.88], ["Te", 1.97, -2.02, -2.89], ["Te", 0.31, 4.03, 0.15], ["Te", 0.31, -4.04, 0.14], ["Te", -1.4, -2.06, 3.27], ["Te", -1.4, 2.07, 3.27], ["Te", 3.68, 1.96, 0.8], ["Te", 3.68, -1.97, 0.8], ["As", -2.46, 0.0, -3.61], ["Te", 2.11, 0.0, 3.85]]}}}, "notes": {"on all the methods": ["Charges from 0 to −2 were calculated, in a supercell of 50 atoms whose images lie 10.0 Å apart. There, at one mean-value k-point, away from Γ, VASP relaxed 110 defect structures with PBEsol, and then, with r²SCAN+rVV10, the best at each charge that the defect held. A relaxation stops, often at its first step in the second functional, once it is predicted to gain under 4 meV more in the first or 8 meV in the second (16 after its first step), and that gain is counted. One that runs out of steps may have up to 50 meV left. The size correction (after Kumagai and Oba) uses a static permittivity of 21 to 140 by axis. Of the structures in PBEsol, 28 began from random distortions on the reported site, at charges of 0, −1 and −2, and five of these came to no usable end. Where PBEsol left other forms near the best there, the lowest few were relaxed in r²SCAN+rVV10 too. Last, four in PBEsol began from the best structure of a nearby charge. That stage found no clearly lower state that is counted. Since the first supercell's size can decide between close structures, three more of them, at charges of 0, −1 and −2, were relaxed in r²SCAN+rVV10 in a larger one too. No clearly lower state came of that. Each of three sites of Te had its own search through the charges. The numbers here are for the site Te1, on which the defect costs least in r²SCAN+rVV10, to within 0.05 eV, at a charge of 0.", "An element's sites are numbered in the order in which the structure lists them.", "Every value leaves out spin–orbit coupling, which in r²SCAN+rVV10 narrows the host's gap by 0.14 eV (26%).", "The host was relaxed with its symmetry kept. On a coarser k-mesh that both codes took, VASP's gap with the supercell's PAW files differs from our DFT code's in HSE06 by −0.042 eV (−5.5%), and in DD-RSH-CAM by −0.019 eV (−3.1%). The conduction-band bottom is set by our DFT code's gap, so depths below it from VASP's cells would change by as much against VASP's own.", "DD-RSH-CAM's share of exact exchange comes from the electronic permittivity in r²SCAN, and wasn't made self-consistent. Fitted to the screening in the random-phase approximation on r²SCAN's bands, its inverse range is 1.20 Å⁻¹.", "The search can still miss a lower structure. In 91 settled defects of a random sample, twelve further random starting structures at each charge that they held lowered the least energy at some Fermi level by over 0.1 eV in 11, in r²SCAN's first supercell. The median of those falls was 0.4 eV (17% of the gap), and the largest 1.9 eV. Counting unstable charges too, 27 of 424 states fell by over 0.1 eV. This record's values include no such further random structures.", "To scale any error here, 0.1 eV is 13% of this crystal's gap in HSE06. The tests and other runs of ours that the methods' notes cite mostly used earlier builds of the programs."], "on r²SCAN+rVV10": ["Aligned by the mean electrostatic potential, HSE06's valence-band top lies 0.15 eV below r²SCAN+rVV10's, and its conduction-band bottom 0.09 eV above r²SCAN+rVV10's, whose gap is 0.52 eV with the supercell's settings. Unless it is said below, a deep level stays put while those edges move, so its depth changes by that edge's shift.", "With r²SCAN+rVV10, VASP also relaxed the states that are stable or nearly so in a larger supercell, of 100 atoms whose images lie 14.6 Å apart, and corrected them likewise. That changed their energies by +0.25 eV at 0, +0.22 eV at −1 and +0.30 eV at −2. In that cell they and the perfect crystal were last relaxed with four k-points in place of one, which by itself changed their energies by up to 0.04 eV. The results include those changes, while the structures and the relaxation that follows a capture are the first cell's. Any other charge takes the change of the nearest one that was repeated. Counting from the valence-band top, the first cell alone gave (0/−2) at 0.44 eV. A still larger cell might move the formation energy by up to as much again, either way.", "The level (0/−2) takes more than one electron at once, but there the charge −1 lies 0.00 eV higher, so near that a negative U isn't shown.", "At a charge of −2, it has 3 As at 2.78 Å, where Te had 3 As at 2.75 to 2.82 Å, and lies 0.4 Å off the site.", "At a charge of −2 the defect can capture a hole from the valence-band top, which frees 0.47 eV. The atoms then move, by 8.4 amu^½ Å in mass-weighted distance. Any error in HSE06's gap passes into these energies. This capture is at the level (−1/−2), 0.47 eV above the valence-band top and 0.30 eV below the conduction-band bottom. That isn't among the levels above, since the state at a charge of −1 misses being stable by 0.00 eV where it comes nearest. With the atoms held, the captured hole's level lies near its band as the supercell's own run has that, which needn't be at the edge from which these energies count. So it may be mixed with that band's states, which would weaken the forces, and the relaxation energy, the phonons' energy, the Huang–Rhys factor, the barrier and any emission aren't settled. In our tests of an earlier version of this method in GaN, emission peaks were 0.15 to 0.9 eV too low, or 4 to 26% of its gap. In r²SCAN+rVV10 a larger supercell with four k-points makes the relaxation energy 57% lower. If the defect's level is nearly degenerate, those four can hide a real Jahn–Teller distortion, and that cell's value may itself be too low. Neither cell's value is known to be right. This capture's own is the first cell's, so it and the distance, Huang–Rhys factor, barrier and emission that go with it can't be trusted. The zero-phonon line doesn't depend on it.", "At a charge of 0 at least one starting structure didn't settle, or moved atoms too far out for this cell, and is left out. No run was made at a positive charge, since the search stops where PBEsol shows no level of the defect's own for more holes, so such a state isn't ruled out. That near the conduction-band bottom, and at so high a charge, (0/−2) may not lie in the gap at all, given the error of the correction for the cell's size.", "The levels on the other sites are only for information, and are from r²SCAN+rVV10's energies in the first supercell, counted from HSE06's valence-band top. On Te3 it costs 0.15 eV less in mid-gap, and has (+4/+2) at 0.28 eV; (+2/−2) at 0.29 eV. On Te2 it costs 0.05 eV less in mid-gap, and has (0/−2) at 0.41 eV.", "The chemical potentials rest on energies at 0 K in r²SCAN+rVV10, by our DFT code, of the elements, the host and any competing phases, each relaxed within its symmetry and searched for lower magnetic states in small cells. Those phases were picked from lists of known and predicted crystals by earlier calculations and learned potentials' estimates, so one may have been missed. Unmeasured cells that seem to be only the host with a little of the guest weren't counted.", "The potentials depend on a compound of which our lists have no measured structure. If it isn't really so stable, the defect would usually cost less.", "Only the nearest neighbours are listed, so longer bonds may be left out."], "on HSE06": ["Our DFT code then relaxed the perfect cell and four of the defect's structures in HSE06, on the same lattice but without dispersion forces. The perfect cell's atoms moved by up to 0.03 Å, which gained 0.08 eV, and the defect's structures were given the same moves beforehand. The valence-band top and the gap of 0.73 eV are HSE06's by our DFT code for the crystal's own cell, whose atoms were relaxed likewise, but on a k-mesh and with its symmetry kept. That narrowed the gap by 0.03 eV.", "At each structure's end our DFT code searched for a lower electronic state, with the net spin free. The atoms were held in that search, so it can miss a state that is lower only once they have moved. For the states that count it found none more than 0.03 eV lower.", "At a charge of −2 the defect was also relaxed from the structure and spin that it has in DD-RSH-CAM, which gave the state that counts, whose gain on relaxing is from there.", "With r²SCAN+rVV10, VASP also relaxed the states that are stable or nearly so in a larger supercell, of 100 atoms whose images lie 14.6 Å apart, and corrected them likewise. That changed their energies by +0.25 eV at 0, +0.22 eV at −1 and +0.30 eV at −2. In that cell they and the perfect crystal were last relaxed with four k-points in place of one, which by itself changed their energies by up to 0.04 eV. HSE06 wasn't run in that cell, and its energies at those charges are given the same changes. Any other charge takes the change of the nearest one that was repeated.", "As the Fermi level rises through the gap, the defect's charge goes from 0 to −2. (0/−2) lies 0.51 eV above the valence-band top and 0.22 eV below the conduction-band bottom. It takes more than one electron at once, but there the charge −1 lies 0.09 eV higher, so near that a negative U isn't shown. No positive state was found to be stable in the gap.", "Counting from the valence-band top, the study from r²SCAN+rVV10's energies, in HSE06's gap of 0.76 eV on r²SCAN's structure, has (0/−2) at 0.47 eV.", "At a charge of −2, it has 3 As at 2.79 Å and 1 Te at 3.36 Å, where Te had 3 As at 2.72 to 2.81 Å, and lies 0.4 Å off the site.", "The defect's own relaxation in HSE06 gained 0.07 eV at 0, 0.04 eV at −1 and 0.05 eV at −2.", "The following capture's numbers are only for information, and aren't settled, since one of its two states isn't counted as stable. At a charge of −2 the defect can capture a hole from the valence-band top, which frees 0.42 eV. The atoms then move, by 4.9 amu^½ Å in mass-weighted distance, and give 0.13 eV to phonons, so the emission peaks at 0.29 eV. By the forces that set off that motion, the phonons' mean energy is 11 meV, and so the Huang–Rhys factor is 12. That makes the band 0.09 eV wide at half its height in the cold, and 0.19 eV at 300 K. The two states' parabolas cross 0.16 eV up, which is the classical barrier to capture without light. Any error in HSE06's gap passes into these energies. This capture is at the level (−1/−2), 0.42 eV above the valence-band top and 0.31 eV below the conduction-band bottom. That isn't among the levels above, since the state at a charge of −1 misses being stable by 0.09 eV where it comes nearest. In that state, with one unpaired electron and 31% of the atoms' spin on one Sn, one Te and one As, it has 3 As at 2.76 to 2.80 Å and 1 Te at 3.32 Å, where Te had 3 As at 2.72 to 2.81 Å, and lies 0.3 Å off the site.", "At a charge of 0 at least one starting structure didn't settle, or moved atoms too far out for this cell, and is left out. No run was made at a positive charge, since the search stops where PBEsol shows no level of the defect's own for more holes, so such a state isn't ruled out. That near the conduction-band bottom, and at so high a charge, (0/−2) may not lie in the gap at all, given the error of the correction for the cell's size.", "The levels on the other sites are only for information, and are from r²SCAN+rVV10's energies in the first supercell, counted from HSE06's valence-band top. On Te3 it costs 0.15 eV less in mid-gap, and has (+4/+2) at 0.28 eV; (+2/−2) at 0.29 eV. On Te2 it costs 0.05 eV less in mid-gap, and has (0/−2) at 0.41 eV.", "Only the nearest neighbours are listed, so longer bonds may be left out."], "on DD-RSH-CAM": ["Our DFT code then relaxed the perfect cell and three of the defect's structures in DD-RSH-CAM, on the same lattice but without dispersion forces. The perfect cell's atoms moved by up to 0.02 Å, which gained 0.01 eV, and the defect's structures were given the same moves beforehand. The valence-band top and the gap of 0.60 eV are DD-RSH-CAM's by our DFT code for the crystal's own cell, whose atoms were relaxed likewise, but on a k-mesh and with its symmetry kept. That hardly changed the gap. DD-RSH-CAM's share of exact exchange falls from 100% at short range to 3% at long range, which is the inverse of the crystal's electronic permittivity, and is half way between at 0.4 Å.", "At each structure's end our DFT code searched for a lower electronic state, with the net spin free. The atoms were held in that search, so it can miss a state that is lower only once they have moved. For the states that count it found none more than 0.03 eV lower.", "With r²SCAN+rVV10, VASP also relaxed the states that are stable or nearly so in a larger supercell, of 100 atoms whose images lie 14.6 Å apart, and corrected them likewise. That changed their energies by +0.25 eV at 0, +0.22 eV at −1 and +0.30 eV at −2. In that cell they and the perfect crystal were last relaxed with four k-points in place of one, which by itself changed their energies by up to 0.04 eV. DD-RSH-CAM wasn't run in that cell, and its energies at those charges are given the same changes. Any other charge takes the change of the nearest one that was repeated.", "Its levels in DD-RSH-CAM aren't settled, since not every run finished soundly.", "Counting from the valence-band top, the study from r²SCAN+rVV10's energies, in HSE06's gap of 0.8 eV, has (0/−2) at 0.47 eV. That puts (0/−2) 0.29 eV below HSE06's conduction-band bottom.", "These further numbers aren't settled. A state at a charge of 0 isn't counted, since in the hybrid even the atoms far from the defect moved a long way. If it is counted, then by DD-RSH-CAM's own states, at 0, −1 and −2, (0/−2) lies 0.21 eV below the conduction-band bottom."]}, "run_times": ["HSE06 single point, with a search for lower states, in our DFT code, 2 runs (50 atoms): 183 to 370 s each on 8 vCPUs (AMD EPYC, Intel Xeon).", "HSE06 relaxation, with a search for lower states, in our DFT code, 5 runs (50 atoms): 180 to 762 s each on 8 vCPUs (AMD EPYC, Intel Xeon).", "HSE06 band edges of the host in our DFT code (10 atoms): 23 s on 16 vCPUs (AMD EPYC).", "HSE06 relaxation of the host's own cell in our DFT code (10 atoms): 131 s on 8 vCPUs (Intel Xeon).", "HSE06 band edges of the host in our DFT code (10 atoms): 117 s on 8 vCPUs (Intel Xeon).", "DD-RSH-CAM single point, with a search for lower states, in our DFT code (50 atoms): 211 s on 8 vCPUs (AMD EPYC).", "DD-RSH-CAM relaxation, with a search for lower states, in our DFT code, 5 runs (50 atoms): 169 to 1,140 s each on 8 vCPUs (AMD EPYC, Intel Xeon).", "DD-RSH-CAM band edges of the host in our DFT code (10 atoms): 25 s on 16 vCPUs (AMD EPYC).", "DD-RSH-CAM relaxation of the host's own cell in our DFT code (10 atoms): 118 s on 8 vCPUs (Intel Xeon).", "DD-RSH-CAM band edges of the host in our DFT code (10 atoms): 53 s on 8 vCPUs (AMD EPYC).", "HSE06 single point of a reference in our DFT code, 2 runs (2 to 3 atoms): 12 to 22 s each on 8 vCPUs (AMD EPYC).", "r²SCAN+rVV10 single point, with a search for lower states, in our DFT code, 3 runs (50 atoms): 47 to 169 s each on 8 vCPUs (AMD EPYC, Intel Xeon).", "r²SCAN+rVV10 single point of a reference in our DFT code, 2 runs (2 to 3 atoms): 8 to 12 s each on 8 vCPUs (AMD EPYC)."]}